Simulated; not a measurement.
{"material": "amorphous In₁₂Se₈₈", "family": "infrared chalcogenide glasses", "design": {"base": "Se", "second": "In", "second_percent": 12, "third": null, "third_percent": 0, "fourth": null, "fourth_percent": 0}, "nominal_atomic_percent": {"In": 12.0, "Se": 88.0}, "method": "One cell of this glass, which learned potentials quenched from the melt and DFT then relaxed. One cell's values scatter about the glass's. The melts were cooled under a load, which was chosen to bring six trial glasses near their measured densities. So fast a quench leaves more disorder than a real glass has, and the composition may really crystallise or unmix. VASP then calculated the cells in r²SCAN+rVV10 at one k-point, without spin. A cell counts as relaxed if no force is over 0.15 eV/Å. A learned potential proposes how the ions follow a strain or a field, and directions in which it slides are pinned. That can leave one cell's modulus a fifth too high. The moduli are Voigt's averages, an upper bound. Neighbours are counted within 0.4 Å of the sum of their covalent radii but not across four-membered rings, and their means are over the atoms. The mean bond length averages each kind of bond's median. The formation energy is from the elements' crystals and molecules, whose runs had their own cutoff and k-meshes, with no correction. The electrons' responses are plain r²SCAN's. The spectrum is of independent electrons on a finer mesh, with the empty bands raised by HSE06's shift. Tauc's line is fitted where α is 100,000 to 400,000 per cm. The index is at 1550 nm, from that spectrum alone. The index leaves out the defects' absorption, below the Tauc gap or under 0.25 eV in r²SCAN. A nearly gapless cell's index can be a fifth from the others'.", "check_against_measurements": {"summary": "Against measurements on chalcogenide films and glasses, this method's mean error, and its root-mean-square error in a change, were: density 3% low and 4% (32 cases, and 1 with no value); Young's modulus 14% low and 20% (32 cases); index 7% high and 11% (18 cases); dielectric constant κ 4% high and 24% (8 cases, and 2 with no value); Tauc gap 22% low and 29% (27 cases). Over amorphous materials of all sorts, they were 1% high and 2% for 50 bond lengths, and 1% high and 13% for 53 coordination numbers. Between like materials the Tauc gap did no better than predicting no change. There were too few cases to judge dielectric constant κ. No formation energy or thermal conductivity was compared.", "properties": {"density": {"bar": "met", "least_change_taken_as_resolved": "10%"}, "Young's modulus": {"bar": "missed, with an error in a change of 20%, against a bar of 13% and 44% for predicting no change", "least_change_taken_as_resolved": "22%"}, "refractive index": {"bar": "missed, with an error in a change of 11%, against a bar of 3.5% and 22% for predicting no change", "least_change_taken_as_resolved": "13%"}, "mean bond length": {"bar": "missed, with an error in a change of 2.7% among films, against a bar of 2% and 22% for predicting no change", "least_change_taken_as_resolved": "4%"}, "mean coordination number": {"bar": "missed, with an error in a change of 13% (15% among films), against a bar of 10% and 69% for predicting no change", "least_change_taken_as_resolved": "17%"}}, "failed": {"Tauc gap, between like materials": "an error in a change of 29%, against a bar of 9% and 24% for predicting no change"}}, "atoms_in_the_cell": {"In": 12, "Se": 88}, "density_g_per_cm3": 4.449, "youngs_modulus_gpa": 13.87, "mean_coordination": 2.5, "mean_bond_length_angstrom": 2.508, "formation_energy_ev_per_atom": -0.091, "bulk_modulus_gpa": 11.116, "shear_modulus_gpa": 5.367, "failures": [], "structure_from_the_learned_potential": {"cubic_cell_side_angstrom": 14.415, "positions_angstrom": {"In": [[9.638, 5.077, 10.15], [0.813, 5.257, 1.116], [11.729, 5.317, 2.598], [13.319, 5.494, 8.764], [12.603, 7.546, 13.755], [11.378, 2.399, 8.365], [0.891, 6.452, 4.285], [6.495, 5.388, 11.978], [10.511, 5.463, 6.433], [8.195, 8.458, 12.082], [12.773, 8.259, 6.532], [9.617, 5.58, 13.805]], "Se": [[7.246, 12.699, 8.542], [6.65, 0.031, 1.229], [11.775, 9.978, 2.8], [3.326, 13.886, 5.263], [12.01, 3.907, 10.467], [1.542, 5.795, 11.244], [4.687, 3.66, 11.238], [8.224, 14.41, 3.001], [9.689, 10.125, 13.474], [4.378, 5.402, 0.341], [13.231, 10.76, 6.293], [11.798, 10.171, 10.027], [1.194, 3.992, 9.712], [4.323, 9.37, 8.481], [2.84, 4.278, 7.92], [12.74, 3.957, 6.645], [5.851, 9.754, 12.186], [6.079, 2.304, 9.857], [4.448, 13.2, 13.263], [11.374, 7.156, 4.632], [3.616, 12.47, 0.93], [1.056, 0.063, 5.111], [3.499, 7.418, 13.943], [13.272, 0.455, 8.272], [9.033, 3.827, 7.835], [2.677, 3.12, 4.402], [3.174, 0.76, 12.892], [1.766, 0.086, 11.205], [14.321, 7.33, 10.492], [13.569, 1.501, 0.807], [7.598, 6.836, 10.005], [14.045, 4.315, 3.256], [5.28, 0.176, 10.213], [4.953, 9.188, 2.365], [7.141, 6.386, 2.784], [9.6, 0.62, 13.712], [12.782, 12.21, 10.787], [8.828, 13.436, 12.22], [12.438, 1.883, 4.355], [8.058, 7.123, 6.314], [14.258, 9.346, 12.936], [2.658, 3.826, 0.06], [1.82, 10.969, 10.512], [10.046, 0.404, 9.558], [0.177, 12.326, 9.353], [9.894, 12.009, 5.035], [1.99, 9.098, 9.191], [7.293, 6.812, 14.045], [3.29, 5.393, 4.25], [6.45, 10.936, 3.054], [4.539, 5.604, 8.748], [11.629, 3.899, 0.163], [6.783, 14.404, 4.84], [1.223, 0.295, 1.331], [9.526, 10.578, 10.197], [4.468, 2.237, 3.248], [10.708, 7.119, 11.905], [2.343, 10.504, 0.825], [0.569, 13.32, 3.03], [8.066, 11.774, 13.721], [13.463, 4.976, 13.519], [10.782, 7.322, 1.199], [3.015, 0.534, 9.183], [8.353, 0.251, 7.942], [8.153, 4.309, 2.166], [12.013, 0.705, 2.25], [0.599, 7.04, 6.77], [6.402, 6.0, 4.92], [8.868, 8.816, 4.96], [11.229, 7.268, 8.385], [13.73, 10.47, 4.0], [7.587, 1.689, 14.282], [11.618, 13.246, 6.055], [3.373, 11.905, 6.511], [3.941, 8.716, 4.417], [9.845, 3.84, 3.699], [2.366, 10.327, 5.065], [6.148, 2.215, 4.933], [8.648, 10.891, 7.979], [0.128, 11.042, 0.123], [8.569, 3.728, 12.17], [4.421, 7.469, 7.213], [7.004, 10.364, 5.208], [0.871, 1.501, 7.801], [0.787, 7.683, 1.989], [10.428, 11.909, 2.749], [10.632, 0.931, 5.498], [4.448, 7.9, 11.807]]}}, "structure_relaxed_by_dft": {"cubic_cell_side_angstrom": 14.593, "positions_angstrom": {"In": [[9.854, 4.997, 10.452], [0.869, 5.15, 1.018], [12.031, 5.386, 2.569], [13.375, 5.583, 9.094], [12.997, 7.465, 13.727], [11.692, 2.469, 8.324], [1.076, 6.683, 4.019], [6.775, 5.458, 12.269], [10.787, 5.686, 6.646], [8.396, 8.525, 12.124], [13.056, 8.292, 6.292], [9.853, 5.678, 14.127]], "Se": [[7.515, 13.01, 8.814], [6.611, 0.163, 1.689], [11.012, 10.569, 2.419], [3.205, 13.994, 5.27], [12.256, 3.778, 10.613], [1.927, 5.527, 11.274], [4.79, 3.815, 12.012], [8.123, 0.778, 3.468], [9.613, 10.355, 13.615], [4.424, 5.654, 0.561], [12.99, 10.878, 5.808], [12.098, 10.319, 10.244], [1.724, 3.736, 9.842], [4.714, 9.284, 8.449], [2.81, 4.376, 7.778], [13.134, 4.254, 6.834], [5.895, 9.701, 12.058], [5.794, 2.79, 10.148], [4.492, 13.284, 13.677], [11.43, 7.162, 4.582], [3.574, 12.397, 1.049], [1.207, 0.648, 5.058], [3.503, 7.439, 13.922], [13.625, 0.442, 8.239], [9.353, 3.934, 7.964], [2.763, 3.448, 4.391], [3.173, 0.629, 13.268], [1.748, 0.038, 11.589], [0.322, 7.126, 10.506], [13.489, 1.024, 1.017], [7.789, 6.754, 10.148], [14.356, 4.378, 3.286], [5.291, 0.484, 10.42], [5.036, 9.091, 2.571], [7.348, 6.547, 2.852], [9.62, 0.403, 14.149], [13.246, 12.334, 10.836], [8.847, 13.731, 12.343], [12.485, 2.073, 4.527], [8.231, 7.205, 6.489], [14.583, 9.323, 12.85], [2.969, 3.831, 0.298], [2.15, 11.217, 10.443], [10.437, 0.539, 9.783], [0.364, 12.352, 9.257], [9.577, 12.42, 5.23], [2.453, 9.234, 9.296], [7.534, 7.056, 14.213], [3.526, 5.655, 4.07], [6.401, 10.914, 3.23], [4.842, 5.368, 8.31], [11.947, 3.892, 0.16], [6.951, 0.13, 5.399], [0.56, 13.879, 1.795], [9.828, 10.755, 10.377], [4.665, 2.219, 4.046], [10.906, 7.083, 12.029], [2.341, 10.446, 0.665], [14.274, 13.128, 3.713], [7.862, 11.896, 13.449], [13.765, 4.842, 13.575], [11.298, 7.484, 1.116], [3.2, 0.178, 9.558], [8.601, 0.494, 8.379], [8.45, 4.539, 1.934], [11.835, 0.789, 2.521], [0.868, 7.5, 6.422], [6.806, 5.884, 4.946], [8.896, 8.986, 5.189], [11.663, 7.553, 8.424], [13.179, 10.716, 3.459], [7.664, 1.565, 0.161], [11.448, 13.526, 6.124], [2.46, 11.938, 6.116], [3.506, 8.972, 4.333], [10.054, 3.873, 3.474], [2.044, 10.813, 4.086], [5.964, 2.119, 6.097], [8.876, 11.235, 8.189], [0.101, 10.967, 14.529], [8.799, 3.729, 12.518], [4.495, 7.435, 7.102], [6.936, 10.401, 5.417], [0.868, 1.458, 7.3], [0.821, 7.667, 1.627], [9.842, 12.559, 2.899], [10.691, 1.178, 5.792], [4.639, 7.728, 11.828]]}}, "run_times": ["melt and quench on a learned NEP in LAMMPS, and an anneal on PET-MAD-S 1.6, 6 runs (100 atoms): 1,015 to 1,211 s each on 4 vCPUs (AMD EPYC).", "r²SCAN+rVV10 relaxation in VASP, 6 runs (100 atoms): 800 to 2,986 s each on 16 vCPUs (AMD EPYC).", "a step, with no result, 4 runs: 85 to 127 s each on 16 vCPUs (AMD EPYC).", "r²SCAN+rVV10 elastic constants in VASP, 5 runs (100 atoms): 676 to 1,287 s each on 16 vCPUs (AMD EPYC).", "HSE06 levels in VASP, 4 runs (100 atoms): 156 to 196 s each on 16 vCPUs (AMD EPYC, Intel Xeon).", "r²SCAN optical spectrum in VASP, 4 runs (100 atoms): 567 to 843 s each on 16 vCPUs (AMD EPYC).", "r²SCAN+rVV10 elastic constants in VASP, with no result: 974 s on 16 vCPUs (AMD EPYC)."]}